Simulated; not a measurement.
{"formula": "Th2Se5", "space_group": "Pbcn", "property": "an insulator's quasiparticle gap, as photoemission measures it", "method": {"name": "G₀W₀, starting from the crystal as relaxed in r²SCAN", "program": "dft", "settings": {"start": "HSE06"}, "as_run": ["G₀W₀ from HSE06, by the DFT code, on the structure that r²SCAN relaxed in the DFT code, with the screening's full dependence on frequency and without spin–orbit coupling or phonons. G₀W₀'s gap includes the effect of the self-energy's off-diagonal terms."], "by_quantity": ["band gap, least direct gap: G₀W₀ from HSE06"], "in_general": "One step of many-body perturbation theory corrects a starting functional's band edges for screened exchange and correlation. Excitons, phonons and spin–orbit coupling, which usually lower absorption edges, are left out. Started from r²SCAN it averaged 0.1 eV above 24 simple solids' measured gaps, and started from HSE06 0.3, scattering by 0.2. Those tests extrapolated the basis, where this calculation takes the DFT code's correction for it, and their errors needn't hold where compact d or f levels form a band edge. None of these tests had the self-energy's off-diagonal terms. The DFT code calculates the quasiparticle levels. Our own scripts extrapolate them in k-points, apply the DFT code's correction for the incomplete basis and the effect of its off-diagonal terms, interpolate the corrections onto the crystal's denser bands, and for heavy atoms may estimate spin–orbit coupling from its effect in r²SCAN."}, "caution": "Some of these results are doubtful; see the notes after them.", "values": {"band_gap_by_G₀W₀_from_HSE06_in_eV": 1.59, "least_direct_gap_by_G₀W₀_from_HSE06_in_eV": 1.61, "excess_of_the_least_direct_gap_over_the_band_gap_by_G₀W₀_from_HSE06_in_eV": 0.02}, "structure": {"cell": {"a": 8.029, "b": 10.722, "c": 8.041}, "sites": [["Th", "8d", 0.262, 0.1471, -0.0129], ["Se", "4c", 0, 0.7496, 0.25], ["Se", "8d", 0.11, 0.1021, 0.3596], ["Se", "8d", 0.1325, 0.3927, 0.1162]], "relaxed_in": "r²SCAN", "starting_structure": "a measured one from the Crystallography Open Database"}, "notes_on_the_results": {"notes": ["G₀W₀ from HSE06, by the DFT code, on the structure that r²SCAN relaxed in the DFT code, with the screening's full dependence on frequency and without spin–orbit coupling or phonons. G₀W₀'s gap includes the effect of the self-energy's off-diagonal terms.", "Band gap by G₀W₀: 1.59 eV, indirect, from the zone-boundary point k = (0.5, 0.5, 0) to the zone-boundary point k = (0.5, 0, 0). At their nearest, the two edges' k-points lie 0.29 Å⁻¹ apart. The least direct gap is 1.61 eV, at the zone-boundary point k = (0.5, 0, 0). Other k-points, in another valley or along a flat band, lie so near an edge in energy that whether the gap is direct is too close to tell. Taken at face value, the valence band is 0.02 eV lower at the zone-boundary point k = (0.5, 0, 0) than at the zone-boundary point k = (0.5, 0.5, 0). Here k is in the reciprocal axes of the conventional cell.", "In HSE06, G₀W₀'s two edge states lie 1.40 eV apart. The quasiparticles' weights Z are 0.77 at the top and 0.78 at the bottom.", "Convergence: 8 k-points, with the screening and the empty bands cut off at 100 eV, give an unconverged 1.56 eV between the two states that form the edges once the basis is corrected, but before the bands mix. Extrapolating the mesh, from 4 and 8 points, changes that by +0.05 eV. The DFT code's own correction for the incomplete basis, taken from two further runs on that finer mesh, one without it and one with it and with the program's own choice of bands and screening cutoff, changes it by −0.01 eV. The self-energy's off-diagonal terms, which let the bands mix, are from one more run on that mesh, with more bands, and change the gap by 0.00 eV. An edge lies between the mesh's points, where the correction is interpolated. The numerical error is about ±0.26 eV, mostly from the basis. That error's share from the basis isn't measured for this crystal, but is taken as 40% of the correction, and at least 0.25 eV. That of the mixing is taken as 2% of the gap.", "HSE06 can mix the empty f levels of Th with the d levels, which the off-diagonal terms can undo. The weights Z, the gaps between the same states and any remark on the bands' order are for the states before they mix. The compact f levels of Th converge very slowly with the basis in GW, so where they form a band edge, the gap rests on the DFT code's correction for that basis, and may be off by a few tenths of an eV. Spin–orbit coupling changes r²SCAN's gap by under 0.02 eV.", "The self-energy's off-diagonal terms, which G₀W₀ usually leaves out, are included here. They change its band gap by 0.00 eV, and that figure may be off by an amount that isn't measured for this crystal. But for Th their effect is less sure, and may be overstated."], "on_the_method": {"caveats": ["HSE06 can mix the empty f levels of Th with the d levels, which the off-diagonal terms can undo. The weights Z, the gaps between the same states and any remark on the bands' order are for the states before they mix. The compact f levels of Th converge very slowly with the basis in GW, so where they form a band edge, the gap rests on the DFT code's correction for that basis, and may be off by a few tenths of an eV.", "The self-energy's off-diagonal terms, which G₀W₀ usually leaves out, are included here. They change its band gap by 0.00 eV, and that figure may be off by an amount that isn't measured for this crystal. But for Th their effect is less sure, and may be overstated.", "An edge lies between the mesh's points, where the correction is interpolated. The numerical error is about ±0.26 eV, mostly from the basis. That error's share from the basis isn't measured for this crystal, but is taken as 40% of the correction, and at least 0.25 eV. That of the mixing is taken as 2% of the gap."], "uncertainty_of_the_calculation": {"band gap": "0.26 eV"}}}, "run_times": {"this_calculation": ["G₀W₀@HSE06 quasiparticle energies with their ground state (28 atoms, 4 k-points, 1,780 bands, 100 eV screening cutoff): 2.5 min on 16 vCPUs (Intel Xeon).", "G₀W₀@HSE06 quasiparticle energies with their ground state (28 atoms, 8 k-points, 1,780 bands, 100 eV screening cutoff): 2.8 min on 60 vCPUs (Intel Xeon).", "G₀W₀@HSE06 quasiparticle energies without the basis correction, with their ground state (28 atoms, 8 k-points, 1,780 bands, 100 eV screening cutoff): 4.0 min on 16 vCPUs (Intel Xeon).", "G₀W₀@HSE06 quasiparticle energies with the basis correction, with their ground state (28 atoms, 8 k-points, 1,205 bands, 101 eV screening cutoff): 3.3 min on 16 vCPUs (Intel Xeon).", "G₀W₀@HSE06 quasiparticle energies with the basis correction and off-diagonal terms, with their ground state (28 atoms, 8 k-points, 1,401 bands, 101 eV screening cutoff): 28 min on 16 vCPUs (Intel Xeon).", "r²SCAN single point with band energies, 2 runs (28 atoms, 3×3×3 k-mesh): 35 s (bands at 1 k-point) and 37 s (bands at 3 k-points) on 4 vCPUs (Intel Xeon).", "r²SCAN+SOC single point with band energies (28 atoms, 3×3×3 k-mesh, with a search for the band edges over many further k-points): 4.6 min on 16 vCPUs (Intel Xeon).", "Together these used 14 vCPU-hours."]}}